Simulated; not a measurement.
{"material": "amorphous SiO₂/largely crystalline HfO₂ with an oxide layer of 75% Ta and 25% Ca", "family": "dipole layers between amorphous silica and largely crystalline hafnia", "design": {"dopant": "Ca", "codopant": "Ta", "share": 75}, "added_cations_1e14_per_cm2": {"Ca": 1.81, "Ta": 5.44}, "method": "Learned potentials made this structure. NEP89 quenched the two films, and PET-MAD relaxed them, and then, with every mass set to 25 u, melted the middle of the stack at 5000 K, held it at 3200 K for 4.5 ps, cooled it to 1400 K in 9 ps and then to 100 K, and relaxed it. r²SCAN at 500 eV (PAW, Γ point, dipole correction) then relaxed it for up to 12 steps, towards 0.12 eV/Å. Atoms tagged 0 stayed where the potentials put them, and those tagged 2 moved as one body. The undoped stacks' and crystalline oxides' values were calculated beforehand in the DFT code, with the same PAW files. A threshold shift is the vacuum step of a blank, which is the same stack with a layer of HfO₂, less this stack's.", "check_against_measurements": "This method missed its check: for six elements, differences between mean shifts were 0.32 V off, where 0.25 was allowed and predicting no change gives 0.44. That supports a large change's direction, and not its size. The other quantities are unchecked. No measured shift was compared for Ca.", "limits": "There is no silicon channel, gate metal or fixed charge, and the layer was put at the interface by hand. The potentials have no explicit long-range electrostatics. PET-MAD's energies favour large dipoles more than r²SCAN's do, so it probably exaggerates differences between layers. The slab's free faces can set its gap. The melt's height is fixed by an assumed volume for each oxide, which the added thickness mostly repeats.", "note": "This is one small glass. Its step scatters from glass to glass by 0.6 to 1.2 V, depending on the layer, so only the mean of many is a prediction. A state's shares are as the DFT code divides it among the atoms, and another division would give other shares.", "zero_of_the_shifts": "The blank only adds HfO₂ to HfO₂, which should shift nothing, yet its vacuum step lies 0.26 ± 0.05 V from that of the stack with no layer, for an unknown cause. So the zero of these shifts is unsure by about that much, and those from the blank were mostly more negative than the measured ones.", "threshold_shift_of_all_cells_V": {"mean": -0.268, "standard_error": 0.07, "cells": 128, "mean_from_the_stack_with_no_layer": -0.003}, "r2SCAN": {"vacuum_step_hafnia_less_silica_eV": -1.56, "slab_gap_eV": 3.864, "highest_filled_state_shares": {"Si": 0.05, "O": 0.93, "Hf": 0.0, "Ta": 0.0, "Ca": 0.01}, "lowest_empty_state_shares": {"Si": 0.01, "O": 0.36, "Hf": 0.02, "Ta": 0.6, "Ca": 0.0}, "threshold_shift_V": -0.134, "largest_force_left_eV_per_angstrom": 0.105, "dopants": {"Ca": {"effective_coordination_number": 5.39, "oxygen_bond_angstrom": 2.408, "share_of_its_oxygens_on_Si": 0.55, "share_of_its_oxygens_on_Hf": 0.55}, "Ta": {"effective_coordination_number": 4.91, "oxygen_bond_angstrom": 1.928, "share_of_its_oxygens_on_Si": 0.39, "share_of_its_oxygens_on_Hf": 0.54}}, "Si_O_Si_bridges": 41, "oxygens_on_one_Si": 14, "O_O_bonds": 0}, "structure_from_the_learned_potentials": {"cell_angstrom": [10.5, 10.5, 30.0], "elements": "Si O O O O O Si O O O O O Si Si O Si O O O Si O O O Si O Si Si Si O O Si Si O Si Si Si O O O Si Si O Si O O Si O O O O O Si O Si O O O O Si O Si O Si O O O O O O O O O O O O O O O Hf Hf O O O O O Hf Hf Hf Hf O O O O O O O Hf O Hf Hf O Hf O Hf Hf O O O O O Hf O O O O O O Hf O O O Hf O O Hf Hf O Hf O O Hf O Hf Hf O Hf O O O O O O Hf Hf O Ta O O O O Ta O O Ta O O Ca O Ta O O O O Ca O O Ta O Ta", "tags": "1101111100111111100001001000011101100010000010000010101010100010111001111112221212212121112122112122222122211121121221121211111222122122111222111111111111111111111111111", "positions_angstrom": [[9.592, 2.056, 11.918], [9.584, 9.22, 14.026], [5.498, 1.942, 8.056], [5.21, 7.566, 12.47], [8.192, 2.849, 11.98], [3.206, 7.253, 10.549], [2.936, 5.79, 9.88], [0.993, 7.475, 11.962], [8.62, 5.064, 6.956], [3.021, 6.167, 8.262], [2.246, 1.23, 14.018], [6.998, 5.042, 11.289], [1.869, 8.21, 10.735], [6.959, 3.849, 12.362], [0.999, 5.209, 13.231], [4.295, 7.482, 13.852], [7.702, 7.485, 11.484], [2.45, 4.68, 6.053], [6.457, 4.384, 8.285], [3.416, 8.642, 6.517], [3.221, 0.674, 7.696], [8.403, 5.996, 9.356], [1.993, 8.897, 7.313], [6.089, 3.212, 7.234], [5.088, 7.448, 15.334], [8.752, 9.887, 7.578], [2.376, 6.126, 6.747], [6.188, 8.374, 8.068], [5.011, 3.895, 6.23], [4.003, 4.649, 10.366], [0.666, 5.873, 11.828], [4.1, 3.245, 11.198], [9.232, 0.253, 6.279], [8.206, 6.047, 10.942], [8.825, 8.33, 15.187], [0.744, 7.982, 7.84], [3.233, 3.182, 8.049], [9.786, 8.64, 7.751], [0.953, 7.859, 9.428], [7.53, 5.58, 8.072], [8.826, 3.444, 6.857], [0.48, 1.343, 7.896], [0.002, 1.269, 6.336], [3.533, 9.895, 5.487], [1.492, 5.305, 10.519], [3.462, 3.5, 6.449], [7.404, 2.807, 6.386], [4.726, 8.61, 7.45], [8.807, 0.345, 8.897], [3.287, 2.171, 5.542], [6.648, 9.689, 12.063], [3.953, 1.818, 8.598], [2.08, 9.672, 11.246], [2.821, 0.724, 6.09], [2.792, 3.073, 12.126], [9.991, 2.781, 5.93], [5.466, 3.192, 12.12], [9.069, 2.975, 8.399], [6.264, 8.241, 11.371], [6.768, 6.92, 7.65], [9.789, 1.638, 8.956], [0.836, 6.633, 6.909], [1.8, 2.662, 13.314], [7.237, 9.408, 7.404], [4.021, 1.938, 10.198], [10.251, 1.972, 10.452], [0.241, 2.612, 12.911], [3.229, 7.18, 5.836], [1.272, 0.677, 5.576], [9.582, 5.617, 11.625], [7.272, 4.446, 13.847], [5.996, 8.426, 9.752], [10.303, 4.844, 15.61], [8.928, 5.398, 20.785], [9.087, 1.894, 20.773], [10.084, 5.353, 24.464], [2.027, 5.358, 24.503], [7.596, 3.61, 22.695], [2.352, 5.268, 19.033], [0.879, 0.103, 24.084], [2.767, 9.03, 16.923], [10.122, 3.602, 22.507], [2.029, 8.852, 24.503], [8.62, 6.79, 14.799], [4.829, 5.364, 24.445], [9.986, 10.467, 20.329], [3.46, 8.857, 22.969], [10.235, 3.772, 20.404], [3.23, 2.081, 15.65], [3.78, 8.823, 20.852], [4.831, 1.864, 24.447], [0.462, 8.952, 19.266], [10.121, 7.104, 22.507], [4.87, 7.109, 22.487], [3.646, 5.31, 20.803], [6.191, 1.723, 20.415], [8.712, 5.36, 22.991], [3.736, 6.694, 18.676], [8.712, 1.86, 22.991], [0.88, 7.105, 24.086], [7.598, 7.112, 22.696], [6.12, 0.112, 24.079], [4.829, 8.862, 24.443], [0.885, 8.239, 17.344], [0.881, 3.604, 24.086], [2.341, 0.104, 22.685], [4.869, 3.608, 22.49], [3.262, 6.252, 14.008], [9.402, 8.628, 16.687], [6.384, 3.684, 18.769], [6.122, 3.611, 24.078], [4.991, 3.192, 15.845], [6.229, 9.05, 20.054], [7.269, 5.362, 24.508], [3.632, 1.938, 20.85], [2.344, 3.608, 22.688], [10.085, 8.861, 24.463], [7.405, 8.705, 18.498], [6.736, 1.229, 17.433], [2.031, 1.854, 24.503], [8.023, 3.031, 15.894], [6.122, 7.112, 24.076], [6.178, 5.396, 20.605], [1.239, 3.446, 19.134], [4.914, 7.093, 20.239], [7.584, 5.376, 19.092], [4.667, 0.583, 15.629], [3.461, 1.857, 22.971], [7.272, 1.864, 24.513], [7.594, 0.114, 22.697], [5.058, 3.64, 20.361], [7.269, 8.863, 24.509], [3.46, 5.359, 22.971], [4.865, 0.018, 20.401], [2.341, 7.107, 22.684], [8.712, 8.863, 22.99], [9.066, 8.773, 20.955], [8.73, 7.152, 18.893], [0.944, 5.495, 20.574], [4.868, 0.11, 22.49], [10.089, 1.854, 24.46], [10.12, 0.101, 22.504], [10.226, 7.154, 20.241], [7.652, 2.019, 19.098], [7.377, 9.099, 14.916], [4.411, 9.216, 16.076], [7.029, 1.163, 14.155], [3.596, 8.94, 14.171], [5.857, 9.124, 17.252], [0.86, 6.603, 18.374], [8.458, 4.949, 15.374], [1.167, 1.0, 19.953], [3.704, 3.583, 18.821], [6.49, 2.024, 15.816], [9.245, 0.548, 12.386], [1.081, 7.34, 15.499], [4.957, 5.632, 16.89], [7.515, 5.409, 16.891], [1.656, 5.586, 15.073], [6.262, 6.918, 18.618], [8.469, 0.045, 18.958], [2.206, 3.555, 14.643], [2.163, 1.724, 17.187], [1.424, 9.557, 13.335], [2.585, 5.192, 16.693], [3.875, 0.504, 18.762], [7.868, 10.192, 13.391], [8.904, 3.664, 18.889], [2.56, 1.873, 19.072]]}, "structure_after_r2SCAN": {"cell_angstrom": [10.5, 10.5, 30.0], "elements": "Si O O O O O Si O O O O O Si Si O Si O O O Si O O O Si O Si Si Si O O Si Si O Si Si Si O O O Si Si O Si O O Si O O O O O Si O Si O O O O Si O Si O Si O O O O O O O O O O O O O O O Hf Hf O O O O O Hf Hf Hf Hf O O O O O O O Hf O Hf Hf O Hf O Hf Hf O O O O O Hf O O O O O O Hf O O O Hf O O Hf Hf O Hf O O Hf O Hf Hf O Hf O O O O O O Hf Hf O Ta O O O O Ta O O Ta O O Ca O Ta O O O O Ca O O Ta O Ta", "tags": "1101111100111111100001001000011101100010000010000010101010100010111001111112221212212121112122112122222122211121121221121211111222122122111222111111111111111111111111111", "positions_angstrom": [[9.661, 1.954, 11.886], [9.755, 9.075, 13.91], [5.498, 1.942, 8.056], [5.305, 7.452, 12.377], [8.248, 2.729, 11.928], [3.268, 7.225, 10.518], [3.0, 5.76, 9.858], [1.1, 7.422, 11.94], [8.62, 5.064, 6.956], [3.021, 6.167, 8.262], [2.379, 1.123, 13.863], [7.104, 4.994, 11.299], [1.931, 8.179, 10.691], [7.035, 3.751, 12.306], [1.092, 5.096, 13.145], [4.4, 7.349, 13.753], [7.787, 7.476, 11.448], [2.45, 4.68, 6.053], [6.457, 4.384, 8.285], [3.416, 8.642, 6.517], [3.221, 0.674, 7.696], [8.429, 5.986, 9.34], [1.993, 8.897, 7.313], [6.089, 3.212, 7.234], [5.213, 7.308, 15.211], [8.752, 9.887, 7.578], [2.376, 6.126, 6.747], [6.188, 8.374, 8.068], [5.011, 3.895, 6.23], [4.078, 4.626, 10.338], [0.751, 5.831, 11.78], [4.158, 3.216, 11.161], [9.232, 0.253, 6.279], [8.281, 6.024, 10.927], [8.989, 8.139, 15.018], [0.744, 7.982, 7.84], [3.233, 3.182, 8.049], [9.786, 8.64, 7.751], [0.969, 7.832, 9.422], [7.53, 5.58, 8.072], [8.826, 3.444, 6.857], [0.48, 1.343, 7.896], [0.002, 1.269, 6.336], [3.533, 9.895, 5.487], [1.555, 5.267, 10.467], [3.462, 3.5, 6.449], [7.404, 2.807, 6.386], [4.726, 8.61, 7.45], [8.807, 0.345, 8.897], [3.287, 2.171, 5.542], [6.68, 9.653, 11.991], [3.953, 1.818, 8.598], [2.15, 9.64, 11.191], [2.821, 0.724, 6.09], [2.834, 3.06, 12.059], [9.991, 2.781, 5.93], [5.531, 3.133, 12.066], [9.069, 2.975, 8.399], [6.325, 8.199, 11.323], [6.768, 6.92, 7.65], [9.789, 1.638, 8.956], [0.836, 6.633, 6.909], [1.871, 2.564, 13.233], [7.237, 9.408, 7.404], [4.051, 1.898, 10.19], [10.322, 1.968, 10.423], [0.291, 2.516, 12.901], [3.229, 7.18, 5.836], [1.272, 0.677, 5.576], [9.665, 5.603, 11.588], [7.341, 4.264, 13.817], [6.022, 8.393, 9.729], [10.483, 4.679, 15.554], [9.093, 5.176, 20.579], [9.234, 1.686, 20.553], [10.235, 5.129, 24.233], [2.178, 5.135, 24.272], [7.746, 3.386, 22.464], [2.517, 5.061, 18.813], [1.03, -0.121, 23.853], [2.906, 8.854, 16.785], [10.273, 3.378, 22.275], [2.18, 8.628, 24.272], [8.844, 6.591, 14.617], [4.98, 5.141, 24.214], [10.131, 10.257, 20.12], [3.611, 8.633, 22.738], [10.403, 3.551, 20.177], [3.404, 1.938, 15.48], [3.935, 8.608, 20.619], [4.982, 1.64, 24.216], [0.616, 8.756, 19.094], [10.272, 6.88, 22.276], [5.021, 6.885, 22.255], [3.802, 5.076, 20.574], [6.348, 1.504, 20.176], [8.863, 5.136, 22.76], [3.924, 6.48, 18.474], [8.863, 1.636, 22.76], [1.031, 6.881, 23.854], [7.748, 6.888, 22.464], [6.271, -0.111, 23.847], [4.98, 8.638, 24.212], [1.031, 8.082, 17.182], [1.032, 3.38, 23.854], [2.492, -0.119, 22.454], [5.02, 3.384, 22.259], [3.388, 6.102, 13.892], [9.507, 8.443, 16.541], [6.553, 3.479, 18.547], [6.273, 3.387, 23.847], [5.148, 3.057, 15.681], [6.402, 8.847, 19.861], [7.42, 5.138, 24.277], [3.784, 1.712, 20.62], [2.495, 3.384, 22.457], [10.236, 8.637, 24.232], [7.603, 8.491, 18.313], [6.876, 1.02, 17.244], [2.182, 1.63, 24.272], [8.24, 2.855, 15.825], [6.273, 6.888, 23.844], [6.333, 5.17, 20.404], [1.418, 3.24, 18.922], [5.086, 6.891, 20.026], [7.748, 5.166, 18.914], [4.823, 0.438, 15.467], [3.612, 1.633, 22.74], [7.423, 1.64, 24.282], [7.745, -0.11, 22.466], [5.215, 3.418, 20.13], [7.42, 8.64, 24.278], [3.611, 5.136, 22.74], [5.028, -0.205, 20.169], [2.492, 6.883, 22.453], [8.863, 8.639, 22.758], [9.195, 8.555, 20.718], [8.913, 6.919, 18.685], [1.097, 5.275, 20.351], [5.019, -0.114, 22.259], [10.24, 1.63, 24.228], [10.271, -0.123, 22.273], [10.392, 6.936, 20.032], [7.823, 1.812, 18.881], [7.514, 8.842, 14.711], [4.559, 9.082, 15.96], [7.252, 0.995, 14.083], [3.715, 8.809, 14.068], [6.028, 8.948, 17.102], [1.049, 6.437, 18.181], [8.64, 4.774, 15.255], [1.306, 0.804, 19.734], [3.873, 3.344, 18.585], [6.668, 1.909, 15.68], [9.381, 0.415, 12.277], [1.204, 7.197, 15.34], [5.137, 5.473, 16.694], [7.683, 5.257, 16.732], [1.787, 5.436, 14.969], [6.447, 6.723, 18.437], [8.64, -0.154, 18.734], [2.309, 3.424, 14.562], [2.309, 1.504, 16.971], [1.554, 9.461, 13.287], [2.757, 5.03, 16.557], [4.04, 0.281, 18.526], [8.009, 10.02, 13.265], [9.078, 3.46, 18.675], [2.719, 1.656, 18.852]]}, "run_times": ["melt and quench of 2 cells with the learned potential PET-MAD, 64 runs (169 atoms): 2,121 to 4,996 s each on 4 vCPUs (AMD EPYC, Intel Xeon).", "r²SCAN relaxation, 128 runs (169 atoms): 104 to 1,045 s each on 16 vCPUs (AMD EPYC, Intel Xeon).", "HSE06 single point, 4 runs (169 atoms): 406 to 755 s each on 16 vCPUs (AMD EPYC)."]}